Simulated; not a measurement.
{"formula": "Y2MgSe4", "space_group": "Fd-3m", "property": "point defect", "of": {"defect": "Li on Mg's site"}, "method": {"name": "DD-RSH-CAM supercell at one k-point, with the atoms held where r²SCAN+rVV10 left them after a search in PBEsol, and corrected for its size", "program": "VASP 6.6.1, with our DFT code for the band gap and the permittivities, and pydefect 0.10.1 for the correction", "known_error": "Four deep acceptors' levels were 0.4 to 1.2 eV deeper than measured."}, "notes": ["Charges from +1 to −1 were calculated, in a supercell of 56 atoms whose images lie 11.6 Å apart. There, at one mean-value k-point, away from Γ, VASP relaxed ten defect structures with PBEsol, and then, with r²SCAN+rVV10, the best at each charge that the defect held. A relaxation stops, often at its first step in the second functional, once it is predicted to gain under 4 meV more in the first or 8 meV in the second, and that gain is counted. One that runs out of steps may have up to 50 meV left. The size correction (after Kumagai and Oba) uses a static permittivity of 12.1.", "Only the nearest neighbours are listed, so longer bonds may be left out.", "The remaining notes are on the crystal's structure and ground state.", "The gap in r²SCAN+rVV10 is typically 20 to 30% too narrow, by our tests."], "values": {"host_band_gap_eV": 2.66, "stable_charges": [0, -1], "further_charges_may_be_stable": true, "transition_levels": [{"charges": "0/-1", "above_valence_band_eV": 0.27, "below_conduction_band_eV": 2.39}]}, "structure": {"origin_choice": 2, "cell": {"a": 11.588}, "sites": [["Y", "16c", 0, 0, 0], ["Mg", "8b", 0.375, 0.375, 0.375], ["Se", "32e", 0.2459, 0.2459, 0.2459]], "relaxed_in": "r²SCAN+rVV10", "starting_structure": "a calculated one from the Materials Project"}, "ground_state": {"method": "r²SCAN+rVV10", "program": "our DFT code", "energy_above_hull_meV_per_atom": 7, "magnetic_order": "none"}, "notes_on_the_results": {"notes": ["VASP then ran DD-RSH-CAM on two of the defect's structures and on the perfect cell, with the atoms held. Those are the states that were stable in r²SCAN or might become so, and the hybrid hasn't tested any other charge. The valence-band top is the perfect cell's highest level, moved by r²SCAN's step from its k-point to the true top, and the gap of 2.7 eV is DD-RSH-CAM's by our DFT code. DD-RSH-CAM's share of exact exchange falls from 100% at short range to 18% at long range, which is the inverse of the crystal's electronic permittivity, and is half way between at 0.4 Å.", "As the Fermi level rises through the gap, the defect's charge goes from 0 to −1. (0/−1) lies 0.27 eV above the valence-band top and 2.39 eV below the conduction-band bottom. No positive state was found to be stable in the gap (but no starting structure put a second hole into the first one's distortion).", "Counting from the valence-band top, the study from r²SCAN+rVV10's energies, in HSE06's gap of 2.2 eV, has (0/−1) at 0.24 eV. That puts (0/−1) 1.92 eV below HSE06's conduction-band bottom. That study's energy at a charge of 0 isn't plain r²SCAN's, whose self-interaction tends to spread a carrier. The trapped hole's energy is taken from its orbital, as calculated in the same structure without that carrier.", "At a charge of −1, it has 4 Se at 2.59 to 2.64 Å, where Mg had 4 Se at 2.59 Å. At a charge of 0, with one unpaired electron and 35% of the atoms' spin on one Se, it has 4 Se at 2.57 to 2.74 Å, where Mg had 4 Se at 2.59 Å."]}, "run_times": {"this_property": ["Our DFT code, r²SCAN DFPT permittivity and Born charges with their ground state (14 atoms, 4×4×4 k-mesh, further k-points of its own for the field's response): 11 s on 16 vCPUs (AMD EPYC).", "Our DFT code, RPA@r²SCAN dielectric matrix at one q-point with its ground state (14 atoms, 1 k-point, 1,623 empty bands, 150 eV screening cutoff): 32 s on 16 vCPUs (AMD EPYC).", "Our DFT code, DD-RSH-CAM single point (14 atoms, 3×3×3 k-mesh): 35 s on 16 vCPUs (AMD EPYC).", "Our DFT code, r²SCAN single point, 2 runs (14 atoms): 11 s (3×3×3 k-mesh) and 12 s (5×5×5 k-mesh) on 4 vCPUs (AMD EPYC).", "Our DFT code, r²SCAN single point with band energies, 3 runs (14 atoms): from 8 s (3×3×3 k-mesh, bands at 2 k-points) to 14 s (3×3×3 k-mesh, bands at 22 k-points) on 4 vCPUs (AMD EPYC), summing to 35 s.", "Our DFT code, HSE06 single point (14 atoms, 3×3×3 k-mesh): 29 s on 16 vCPUs (AMD EPYC).", "Our DFT code, r²SCAN DFPT Γ-point phonons, permittivity and Born charges with their ground state (14 atoms, 4×4×4 k-mesh, further k-points of its own for the field's response): 64 s on 16 vCPUs (AMD EPYC).", "pydefect, finite-size charge corrections, 14 runs: 2 to 3 s each on 4 vCPUs, summing to 29 s.", "Its runs, timed or not, include those on the perfect crystal, and the semilocal search for the defect's structures."]}}